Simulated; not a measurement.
{"formula": "CeNpO2Te", "space_group": "I4mm", "property": "refractive index and optical absorption", "method": {"name": "r²SCAN by independent particles, moved to HSE06's gap, without excitons, local fields, phonons or spin–orbit coupling", "program": "dft", "known_error": "We have no test on magnets, and in our tests on 54 other crystals with direct gaps over 1.2 eV, it missed the refractive index measured below the gap by 3% on average."}, "notes": ["Spin–orbit coupling, which is left out, splits a partly filled f shell, and may change the gap and this spectrum markedly.", "The onsets share the error of HSE06's gap. We have no test on such magnets, and in our tests on four magnetic dioxides of actinides HSE06 missed the measured gap by 0.3 eV on average.", "The remaining notes are on the crystal's structure and ground state.", "r²SCAN leaves the 4f electron of trivalent Ce at the Fermi level, which can make an insulator a metal. A partly filled 4f shell has several states in r²SCAN, and a calculation can end in one that is up to 0.1 eV per atom above the lowest.", "A partly filled 5f shell has several states in r²SCAN, and a calculation can end in one that is up to 0.1 eV per atom above the lowest, with another gap and another ranking of the magnetic orders.", "The ground state's moments on neptunium are the spins alone, without the orbital moments that spin–orbit coupling brings. The real moments on neptunium, and their order, may be quite different, or they may vanish.", "r²SCAN puts the filled 5f levels of neptunium too high and the empty ones too low, so the real gap may be much wider than r²SCAN's, as it was by 1.5 to 2 eV in our tests of three dioxides.", "r²SCAN can choose the wrong magnetic order, or give one to a crystal that really has none."], "caution": "Some of these results are doubtful; see the notes after them.", "values": {"refractive_index_at_long_wavelengths": 2.49, "electronic_permittivity": 6.22, "refractive_index_at_589_nm": 2.68, "refractive_index_at_589_nm_by_polarisation": {"across c": 2.69, "along c": 2.66}, "birefringence_at_long_wavelengths": 0.077, "birefringence_at_589_nm": 0.07, "abbe_number": null, "onset_of_direct_absorption_at_1_per_μm_eV": 2.4, "onset_above_band_gap_eV": 0.11, "onset_of_direct_absorption_at_10_per_μm_eV": 2.99, "direct_absorption_at_589_nm_per_μm": 0, "efficiency_of_an_ideal_solar_cell_0.5_μm_thick_by_direct_absorption_percent": 12.9}, "structure": {"cell": {"a": 4.047, "c": 12.951}, "sites": [["Ce", "2a", 0, 0, 0], ["Np", "2a", 0, 0, 0.3142], ["O", "4b", 0, 0.5, 0.406], ["Te", "2a", 0, 0, 0.6579]], "relaxed_in": "r²SCAN", "starting_structure": "a calculated one from the Alexandria database"}, "ground_state": {"method": "r²SCAN", "program": "dft", "energy_above_hull_meV_per_atom": 1, "magnetic_order": "antiferromagnetic"}, "notes_on_the_results": {"notes": ["Every transition is moved up by 1.72 eV, which makes the least direct gap 2.37 eV, as in HSE06. The band gap in HSE06 is 2.29 eV, and without phonons nothing is absorbed between the two.", "The transition across r²SCAN's least direct gap is weak: its Kane energy 2|p|²/m is 0.02 eV, as a mean over polarisations (0.00 across c and 0.06 along c). No transition at that point up to 3.0 eV higher has a mean Kane energy of 1 eV.", "Some polarisation reaches 1 per μm at 2.37 eV, and at 2.60 eV all of them do, a spread of 0.23 eV. By axis, it is first reached at 2.52 eV across c and 2.37 eV along c.", "Up to 9 eV, the mean ε₂, smoothed by 0.1 eV, has peaks of 3.3 at 3.2 eV, 7.7 at 7.3 eV and 7.5 at 8.2 eV.", "The mean index rises by 0.2630 from 656 to 486 nm, for an Abbe number of 6.4, which doesn't count, since the crystal absorbs at or near those wavelengths.", "Sunlight (AM1.5G) offers 9.2 mA/cm² above the band gap of 2.29 eV, of which a film 500 nm thick on a mirror, with no reflection at its front, absorbs 7.1 by direct transitions. With only the radiative loss of a perfect absorber with that gap, a film's efficiency would be 12.9%. That is as uncertain as the absorption near the edge.", "The shift exceeds the gap that it corrects, so the strength of the absorption near the edge is uncertain. Where that absorption is strong, the index is uncertain too, even at long wavelengths. In a magnet one shift for all transitions is crude, and those within an ion's own shell, which colour many such crystals, are missing. Its magnetic order, with its orbitals, has less symmetry than the given structure, and so adds to any difference between polarisations. Domains, or warmth, would average that part out. With Np, spin–orbit coupling could lower the edge by anything from almost nothing to about 1.2 eV, and no value from this spectrum is corrected for that. If p, d or f levels of Np and Te form a band edge, spin–orbit coupling mixes them, which can brighten a weak or forbidden transition, though not one that parity forbids, and can shrink the spread between polarisations. r²SCAN misplaces the f levels of Ce and Np, so the transitions from or to them are unreliable.", "The order of its spins splits polarisations that the given structure makes alike, so the spread of the onsets is unsure, and the birefringence may owe something to that order.", "The remaining notes are on the crystal's structure and ground state.", "In its magnetic order, a distortion strains the crystal by up to 0.8% and shifts atoms by up to 0.04 Å, which is averaged out in the structure that is given."]}, "run_times": {"this_property": ["HSE06 single point with band energies, 2 runs (10 atoms, 36 k-points, bands at 4 k-points, spin-polarised): 5.2 to 29 min each on 16 vCPUs (AMD EPYC).", "PBEsol+U single point, 2 runs (10 atoms, 16 k-points, spin-polarised): 14 s to 1.9 min each on 4 vCPUs (Intel Xeon).", "PBEsol+U search for the lowest filling of the orbitals (10 atoms, 16 k-points, spin-polarised, light settings): 3.6 min on 4 vCPUs (Intel Xeon).", "r²SCAN single point with independent-particle optics, 2 runs (10 atoms, 200 k-points, spin-polarised): 4.4 min (1 k-point for the optics, 63 empty bands) and 16 min (89 empty bands, k·p interpolation between the k-points) on 16 vCPUs (Intel Xeon).", "Together these used 15 vCPU-hours."]}}